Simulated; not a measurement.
{"property": "capture of carriers at a defect's level", "host": "wurtzite GaN", "formula": "GaN", "space_group": "P6_3mc", "defect": "Al on a site of Ga next to an interstitial N", "symbol": "Al_Ga–N_i", "level": "(+2/+1)", "series": ["Capture at the levels of Al_Ga–N_i in wurtzite GaN", "Capture at the (+2/+1) level of Al_Ga in wurtzite GaN, alone and with a neighbouring defect", "Capture at the (+2/+1) level of N_i in wurtzite GaN, alone and with a neighbouring defect"], "method": "Every value is calculated by DFT, and not measured, in our plane-wave PAW DFT code. Each is under its method's name: the screened hybrid HSE06; DD-r²SCAN, which is r²SCAN with a share of 1/ε∞ = 0.184 of unscreened exact exchange; the middle-range hybrid HISS; or plain r²SCAN, whose gap is too narrow. The cell has 156 sites, on r²SCAN's lattice, with one mean-value k-point and smooth cutoffs centred on 480 eV (HSE06 and HISS) and 510 eV (DD-r²SCAN and r²SCAN). Each charge's start came from a search of many sites, shapes and spins in r²SCAN and HSE06, on an earlier build. HSE06 relaxed those starts. To find two states that a downhill path joins, one charge's structure is then given the other charge and relaxed. Each method relaxed both states at those spins, and followed each along the line through the minima, with closed shells kept unpolarised. Lower electronic states were searched for at both minima's structures, and not at the other points. The points take a looser SCF tolerance than the default, which moved a test's energy by under 0.2 meV. Where the carrier leaves its orbital on the defect, the difference of the two curves is extended as a straight line. Levels have Kumagai and Oba's correction (Phys. Rev. B 89, 195205), and count from that method's own band edges. The ions beyond the cell are added, as a second vibration that a point charge displaces, to the relaxation energies, Huang–Rhys factors, light, barriers and cross-sections. Cross-sections follow Alkauskas, Yan and Van de Walle (Phys. Rev. B 90, 075202), on each method's anharmonic curves. All take HSE06's electron–phonon coupling with the bands within 26 meV of the edge, uncorrected for the cell's charge, and a point charge's Sommerfeld factor at HSE06's harmonic mean mass. That analysis is by our own code. There is no spin–orbit coupling, dispersion term, vibrational entropy or narrowing of the gap by vibrations.", "lab_check": {"result": "This kind missed most of the marks that were set before it was compared with measurements. Only its levels passed. The figures are HSE06's, mostly for Si, Ge and GaN, and no gate oxide or silicon nitride was checked.", "levels": "Passed in HSE06 and DD-r²SCAN, and missed in the other two. 55 of 57 were found, and missed by 0.13 eV on average (10% of the gap), and by up to 0.67. DD-r²SCAN's missed by 0.13, HISS's by 0.18 and r²SCAN's by 0.28. Differences within a host missed by 0.14 eV, which is 90% of their mean size, though those over 0.2 eV had the right sign in 93% of pairs. The only three in oxides (Ga₂O₃ and ZnO) were all about 0.4 eV too shallow (34 to 71% of their depth). HSE06's gaps of GaN and AlN are 8% too narrow, and the other hybrids' 5 to 16% too wide. Oxides' gaps may be further off.", "relaxation_energies": "Missed. 20 were too large by 0.17 eV on average (53% of the measured mean), as an offset and not a factor, and the other hybrids' were larger still. In GaN about 0.07 eV of that comes from how the measured ones are defined. Changes within a host were good to 28%, and those over 0.1 eV had the right sign in 96% of pairs. Ten phonon energies were 37% too low, largely as they leave out the ions beyond the cell.", "light": "Missed. All 16 energies were too low, by 0.45 eV on average (17%; DD-r²SCAN's missed by 12% and HISS's by 11%) and by up to 1.3 in ZnO, though changes over 0.2 eV within a host all had the right sign. Ten widths in GaN were within 11% on average, but their order was unreliable.", "cross_sections": "Missed badly. 30 of 44 got a value. The 16 that release under three times their relaxation energy were off by a median factor of 10, and by up to 10⁵. The other 14 were off by a median factor of about 6,000, and by up to 10¹⁰ or more, nearly all too low, as were all 7 at attractive centres.", "barriers": "Missed. The cross-sections' own had a value for only 11, which missed by 0.02 eV on average, or as much as their size. Of the 16 classical barriers on the curves, 8 were under 0.1 eV, and the rest were 0.12 to 2.3 eV. So a high barrier or a small cross-section here doesn't show that the real capture is slow."}, "known_error": "A random sample, of 69 levels of 25 defects, was repeated in HSE06 in a cell about twice as large, at one k-point. In gaps over 2 eV the levels moved by 0.3% of the gap on average, the relaxation energies by 1.5% of their mean and the barriers by 5% of theirs. In narrower gaps those were 1.3%, 7% and 27%, the last mostly in a few cases. Cross-sections typically moved under twofold, but at worst by over 10⁵ (in Ge). By the later, fuller set of those repeats, about one in nine distances between the minima, and one in seven Huang–Rhys factors, moved by 10% or more. Searching 26 crossings in all coordinates changed their barriers by about 20% of their mean, and lowered 5 by over 0.1 eV. In a small cell, VASP's HSE06 repeated 172 sums of the two relaxation energies to 0.3% of their mean in the wider gaps, and to 0.5% in the narrower. In one more it ended in another electronic state, and was 55% higher. A barrier that rests on an extended curve is rough. Searching 61 defects again, with three times the random moves, found a lower state at 7 of their 183 stable charges (4%).", "definitions": "Q is the mass-weighted distance along the straight line from the higher charge's minimum (x = 0) to the lower's (x = 1). A charge's relaxation energy is its energy at the other's structure above its own minimum. Its phonon energy is from the cell's curvature along Q about that minimum, and its Huang–Rhys factor counts the phonons in its relaxation. A barrier on the curves is the least classical energy at which the two states meet, with the carrier at its band's edge. Tunnelling or a crossing off the line can make a real activation energy far lower, and a repulsive centre's field adds to it. Marcus's is (released − λ)²/4λ, for the mean relaxation energy λ, where the two are within twofold. A capture is inverted if it releases more than the final charge's relaxation energy. Light's energies are vertical ones, between the level and that band's edge. They're given where they lie in the gap and both charges keep the carrier on the defect, and don't show that it glows. A width is at half height, for a Gaussian. It takes one vibration along the line for all those in the cell, and so is narrower than they would give wherever soft and stiff ones both take part. A cross-section is for direct capture by many phonons alone, into one final structure, and is the coefficient over √(3kT/m), with the density-of-states mass. It leaves out capture through excited or hydrogen-like states, other vibrations, Auger capture and light, so a real one can be far larger. The carrier is taken to be in its band, though many oxides trap holes by themselves. A host's atom between the sites, with an empty site beside it, has sometimes just swung aside by about 1 Å, with its bonds whole. A small v is a vacancy.", "notes_with_values_in_HSE06_unless_they_name_another_method": ["Some of these results are doubtful; see the notes after them."], "band_gap_eV": {"HSE06": 3.21, "DD-r²SCAN": 3.69, "HISS": 4.06, "r²SCAN": 2.36}, "level_above_valence_band_eV": {"HSE06": 0.35, "DD-r²SCAN": 0.43, "HISS": 0.58, "r²SCAN": -0.22}, "distance_between_the_minima_u½Å": {"HSE06": 3.28, "DD-r²SCAN": 3.23, "HISS": 3.28, "r²SCAN": 2.98}, "longest_move_of_an_atom_Å": {"HSE06": 0.44, "DD-r²SCAN": 0.44, "HISS": 0.44, "r²SCAN": 0.4}, "part_of_each_relaxation_energy_from_ions_beyond_the_cell_eV": 0.14, "states": [{"charge": 2, "net_spin_μB": 1, "structure_in_HSE06": "One Al lies 0.64 Å from a 4-fold site of Ga, with 4 N at 1.84 to 1.91 Å. One N lies 0.74 Å from a 4-fold site of N, with 1 N at 1.16 Å and 1 Al at 1.91 Å. Those two atoms are 1.91 Å apart. Of the host's other atoms, these have drawn apart: Ga–N from 1.95 to 2.60 Å.", "relaxation_is_a_rough_one_from_an_extended_curve_in": "DD-r²SCAN and r²SCAN", "relaxation_energy_eV": {"HSE06": 0.98, "DD-r²SCAN": 1.03, "HISS": 1.22, "r²SCAN": 0.76}, "phonon_energy_meV": {"HSE06": 30, "DD-r²SCAN": 29, "HISS": 31, "r²SCAN": 24}, "Huang_Rhys_factor": {"HSE06": 30.0, "DD-r²SCAN": 32.0, "HISS": 36.0, "r²SCAN": 27.0}}, {"charge": 1, "net_spin_μB": 2, "structure_in_HSE06": "One Al lies 0.35 Å from a 4-fold site of Ga, with 4 N at 1.85 to 1.91 Å. One N lies 0.65 Å from a 4-fold site of N, with 1 N at 1.26 Å, 1 Al at 1.91 Å and 1 Ga at 1.98 Å. Those two atoms are 1.91 Å apart. Of the host's other atoms, these have drawn apart: Ga–N from 1.95 to 2.68 Å.", "relaxation_energy_eV": {"HSE06": 1.68, "DD-r²SCAN": 1.72, "HISS": 1.83, "r²SCAN": 1.49}, "phonon_energy_meV": {"HSE06": 55, "DD-r²SCAN": 55, "HISS": 57, "r²SCAN": 52}, "Huang_Rhys_factor": {"HSE06": 30.0, "DD-r²SCAN": 30.0, "HISS": 31.0, "r²SCAN": 28.0}}], "electron_capture": {"reaction": "Al_Ga–N_i(+2) + e⁻ → Al_Ga–N_i(+1)", "centre": "attractive", "energy_released_eV": {"HSE06": 2.86, "DD-r²SCAN": 3.26, "HISS": 3.48, "r²SCAN": 2.59}, "barrier_on_the_curves_eV": {"HSE06": "not found, as the level stops moving", "DD-r²SCAN": "not found, as the level stops moving", "HISS": "not found, as the level stops moving", "r²SCAN": "not found, as the level stops moving"}, "Marcus's_barrier_eV": {"HSE06": 0.44, "DD-r²SCAN": 0.65, "HISS": 0.62, "r²SCAN": 0.48}, "emitted_light_eV": {"HSE06": 1.18, "DD-r²SCAN": 1.55, "HISS": 1.64, "r²SCAN": 1.1}, "its_width_at_0_K_eV": {"HSE06": 0.36, "DD-r²SCAN": 0.38, "HISS": 0.37, "r²SCAN": 0.43}, "no_cross_section": "The curves give none."}, "hole_capture": {"reaction": "Al_Ga–N_i(+1) + h⁺ → Al_Ga–N_i(+2)", "centre": "repulsive", "energy_released_eV": {"HSE06": 0.35, "DD-r²SCAN": 0.43, "HISS": 0.58, "r²SCAN": -0.22}, "barrier_rests_on_an_extended_curve_in": "DD-r²SCAN and r²SCAN", "Marcus's_barrier_eV": {"HSE06": 0.18, "DD-r²SCAN": 0.16, "HISS": 0.15, "r²SCAN": 0.4}, "absorbed_light_that_frees_the_carrier_eV": {"HSE06": 2.03, "DD-r²SCAN": 2.14, "HISS": 2.41, "r²SCAN": 1.26}, "direct_multiphonon_cross_section_at_300_K_cm²": {"HSE06": 2.6e-19, "DD-r²SCAN": 9.4e-19, "HISS": 8.8e-19, "r²SCAN": 1.1e-23}, "its_range_among_the_hybrids_in_decades": 0.6, "in_HSE06": {"coupling_eV_per_u½Å": 0.023, "coupling_taken_at": "Al_Ga–N_i(+2)", "Sommerfeld_factor_at_300_K": 0.0056, "coefficient_at_300_K_cm³_per_s": 2.6e-12, "cross_section_cm²": {"150 K": 4.1e-21, "450 K": 2.1e-18}, "its_activation_energy_near_300_K_eV": 0.15}}, "agreement_between_methods": {"the_level_lies": {"in the gap's lower half": "HSE06, DD-r²SCAN and HISS", "outside the gap": "r²SCAN"}, "the_electron's_capture_is": {"inverted": "HSE06, DD-r²SCAN, HISS and r²SCAN"}, "the_hole's_capture_is": {"not inverted": "HSE06, DD-r²SCAN, HISS and r²SCAN"}, "range_of_λ_among_the_hybrids_as_percent_of_its_mean": 14}, "atoms_in_HSE06": {"orbital_that_takes_the_carrier": "By Löwdin's projections at x = 0.5 and one k-point, which can make like atoms differ, it has 44% on N2 (mostly p) and 31% on N1 (mostly p), and 2% on the half of the atoms that is furthest from the defect.", "bonds_and_near_distances_that_change_most_Å_from_+2_to_+1": ["N1–Ga1 2.541 → 1.979", "Ga2–N2 2.116 → 1.963", "Ga3–N2 2.058 → 1.962", "N1–N2 1.165 → 1.257", "N7–Ga4 1.990 → 1.941", "Ga1–N8 1.877 → 1.921"], "columns": "atom | place at x = 0, in Å from the defect's middle | move to x = 1, in Å | moments at x = 0 and 1, in μB | Bader charges likewise", "nearest_atoms": ["N1 | -0.10 0.07 0.95 | 0.20 0.30 0.26 | 0.47 0.73 | -0.42 -0.79", "Al1 | 0.10 -0.07 -0.95 | -0.01 0.03 0.29 | 0.03 0.07 | 2.49 2.48", "N2 | 0.10 -0.44 1.98 | -0.01 -0.20 -0.01 | 0.26 0.73 | -0.47 -0.69", "N3 | 0.10 1.77 -1.07 | -0.01 0.00 0.02 | 0.01 0.01 | -1.89 -1.88", "N4 | 1.68 -1.03 -1.01 | -0.03 0.02 0.05 | 0.02 0.01 | -1.89 -1.89", "N5 | -1.48 -1.03 -1.02 | 0.02 0.02 0.05 | 0.01 0.01 | -1.86 -1.89", "N6 | 0.10 -0.11 -3.48 | 0.00 0.00 -0.06 | 0.00 0.00 | -1.75 -1.71", "Ga1 | 0.09 2.13 2.42 | 0.01 -0.11 -0.12 | 0.01 0.06 | 1.64 1.69", "Ga2 | -1.80 -1.22 2.47 | 0.08 -0.01 -0.06 | 0.04 0.06 | 1.67 1.70", "Ga3 | 1.96 -1.21 2.42 | -0.04 -0.02 -0.01 | 0.05 0.06 | 1.68 1.70", "N7 | 1.70 2.64 1.62 | 0.03 0.06 0.00 | 0.00 0.03 | -1.67 -1.67", "N8 | 0.10 1.72 4.25 | 0.00 0.00 -0.05 | 0.00 0.00 | -1.66 -1.68", "Ga4 | 1.72 4.53 2.27 | 0.00 0.01 0.00 | 0.00 0.00 | 1.68 1.69"]}, "curves_in_HSE06": {"columns": "x | Q in u½Å | the cell's energy in eV above its own minimum, of Al_Ga–N_i(+2) | of Al_Ga–N_i(+1). Brackets mark a point that the curve leaves out, as one charge's electrons are changing their state there or before it, and a dash one that wasn't obtained.", "points": ["-1.04 | -3.41 | 2.591 | (3.865)", "-0.80 | -2.63 | 1.412 | 2.905", "-0.57 | -1.87 | 0.618 | 2.281", "-0.44 | -1.45 | 0.333 | 2.052", "0.00 | 0.00 | 0.000 | 1.538", "0.25 | 0.82 | 0.051 | 1.158", "0.50 | 1.64 | 0.175 | 0.663", "0.75 | 2.46 | 0.404 | 0.204", "1.00 | 3.28 | 0.837 | 0.000", "1.22 | 4.00 | (1.064) | 0.205", "1.36 | 4.48 | – | 0.623", "1.53 | 5.03 | – | 1.426", "1.69 | 5.56 | – | 2.634"]}, "host_crystal": {"primitive_cell_Å": ["3.1839 0.0000 0.0000", "-1.5920 2.7574 0.0000", "0.0000 0.0000 5.1846"], "supercell_matrix": [[3, -1, 1], [-2, -3, 2], [1, -2, -2]], "nearest_image_Å": 12.6, "means_over_directions_in_r²SCAN": {"optical_permittivity": 5.43, "static_permittivity": 9.95, "mean_longitudinal_optical_phonon_meV": 91}, "masses_of_one_band_and_valley_in_HSE06": {"electron": {"density_of_states": 0.2, "harmonic_mean": 0.2}, "hole": {"density_of_states": 1.4, "harmonic_mean": 0.51}}}, "notes_on_the_results": {"notes_with_values_in_HSE06_unless_they_name_another_method": ["In HSE06, DD-r²SCAN, HISS and r²SCAN the level stops moving along the line before it reaches the conduction band. An excited state, which an extended curve may follow, or other motions could still take it there, so this doesn't show that electrons are captured slowly.", "In r²SCAN the level lies outside the gap, so one of the two charges would give up its carrier to a band."]}, "run_times": ["HSE06 relaxation and search for lower electronic states in our DFT code, 3 runs (157 atoms): 26 to 31 s each on one H100.", "HSE06 in our DFT code: both charges' relaxations, the points of both curves, and the searches for lower electronic states (157 atoms): 229 s on one H100.", "HSE06 relaxation of the perfect supercell, and band edges in the primitive cell, in our DFT code (156 atoms): 19 s on one H200.", "HSE06 electron–phonon couplings with the band edges in our DFT code (157 atoms): 156 s on one H100.", "DD-r²SCAN in our DFT code: both charges' relaxations, the points of both curves, and the searches for lower electronic states (157 atoms): 281 s on one H100.", "DD-r²SCAN relaxation of the perfect supercell, and band edges in the primitive cell, in our DFT code (156 atoms): 17 s on one H200.", "HISS in our DFT code: both charges' relaxations, the points of both curves, and the searches for lower electronic states (157 atoms): 316 s on one H100.", "HISS relaxation of the perfect supercell, and band edges in the primitive cell, in our DFT code (156 atoms): 28 s on one H200.", "r²SCAN in our DFT code: both charges' relaxations, the points of both curves, and the searches for lower electronic states (157 atoms): 1,302 s on 32 vCPUs (AMD EPYC 9755).", "r²SCAN relaxation of the perfect supercell, and band edges in the primitive cell, in our DFT code (156 atoms): 12 s on one H200."]}